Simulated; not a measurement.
{"formula": "AlHS", "space_group": "Pnnm", "property": "Bader charges", "method": {"name": "r²SCAN+rVV10, with Bader's analysis of the density", "program": "our DFT code", "known_error": "In our tests on over 100 crystals, our DFT code's and VASP's mean charges of an element differed by 0.01 e in the median, and by about 0.3 e at most, in perchlorates, where our DFT code's match a calculation with all the electrons."}, "notes": ["A Bader charge is not an oxidation state: in a salt it's usually smaller, and in an alloy it also counts how the atoms share the space.", "Our own script averages the atoms' charges, and gives any maximum of the density on a bond between two like atoms of a non-metal or metalloid to those atoms.", "The remaining notes are on the crystal's structure and ground state.", "The gap in r²SCAN+rVV10 is typically 20 to 30% too narrow, by our tests."], "values": {"mean_charges_e": {"Al": 2.31, "H": -0.72, "S": -1.6}, "mean_basin_volumes_Å3": {"Al": 5.5, "H": 13.4, "S": 32.1}}, "structure": {"cell": {"a": 4.807, "b": 11.689, "c": 3.635}, "sites": [["Al", "4g", 0.031, 0.1602, 0], ["H", "4g", 0.2423, 0.0576, 0], ["S", "4g", 0.2409, 0.3382, 0]], "relaxed_in": "r²SCAN+rVV10", "starting_structure": "a calculated one, made by putting other elements into a structure from the Materials Project or the Crystallography Open Database and relaxing it with the learned potential PET-OMat"}, "ground_state": {"method": "r²SCAN+rVV10", "program": "our DFT code", "energy_above_hull_meV_per_atom": 41, "magnetic_order": "none"}, "run_times": {"this_property": ["Our DFT code, r²SCAN+rVV10 single point with Bader charges (12 atoms, 210 k-points): 19 s on 4 vCPUs (Intel Xeon)."]}}